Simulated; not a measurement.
{"step": "CH3Cl* → CH3* + Cl*", "face": "Ni(111)", "about": "Part of a network of reactions for the thermal atomic layer deposition of Ni on itself. The slab was cut from the crystal at rev-vdW-DF2's lattice (a = 3.497 Å), and is 6.1 Å thick, with its lowest 50% of atoms held. It's a magnet in rev-vdW-DF2, with up to 0.7 μB on an atom, and the learned potentials that proposed its structures take no spin. In rev-vdW-DF2's tests of this slab with Cl, CO and an adatom, a finer k-mesh than the energies' moved an energy of adsorption by up to 0.01 eV (0.8%), a wider cell (where the site was the same) by 0.007 eV (0.4%), and more held layers by 0.01 eV (0.6%), where the percentages are of those energies' mean size. r²SCAN+rVV10 makes the clean slab a stronger magnet than rev-vdW-DF2 does (0.81 μB an atom against 0.65), and can stand apart on it: counted from CH₄ and H₂, it puts a C atom 0.48 eV higher, against at most 0.13 on the pure metals without spin.", "method": "Plane-wave PAW DFT in our DFT code. rev-vdW-DF2 made the structures and vibrations, from starts that learned potentials proposed, and r²SCAN+rVV10, optB88-vdW and RPBE are single points on those structures. optB88-vdW is close kin to rev-vdW-DF2, so their agreement shows little, and RPBE has no dispersion, so it binds large fragments too weakly. A star marks what is adsorbed. Each fragment is alone in its cell on a clean face, where a film that grows is crowded and rough. Energies are electronic, with no zero-point energy unless they say so. The slab is Ni64, with its lowest 32 atoms held, in a cell of 0.85 nm² by 22.5 Å, with a dipole correction. Its k-mesh is 2×2 shifted for structures and 3×3 shifted for energies, which are extrapolated from a Gaussian smearing of 0.2 eV. Each energy had a search for lower electronic states. rev-vdW-DF2's also tested for a magnet, and the other methods have spin only where it found one. Wavenumbers are with the slab held still, so by the reduced mass the stretch of a bond to one of its atoms is too low, by up to about half where that atom is much the lighter. Reactants and products are each at their lowest found, and apart, from runs that aren't among those timed here. Free molecules and solids were relaxed in rev-vdW-DF2 too, in cells and meshes of their own, and each method has one cutoff for them and the slab. Atoms count as bonded within 1.22 times the sum of their covalent radii plus 0.1 Å, and hollows of different stacking aren't told apart.", "search": "The learned potential PET-MAD began 18 scans and 40 guesses with the bonds half made, and refined the lowest, which it also tried at 24 other places. Another learned potential climbed from 32 copies of the lowest tops. DFT tried 4 of the lowest paths, and a lower one may exist. Moves between sites and conformers are taken to be faster than the step. One calculator jumped between all these structures, which is the likely cause of any warning on its trajectory's energy.", "known_errors": ["Against 15 barriers of small molecules on Ru, Rh, Ir and NiAl, derived from measurements (three are those of functionals that match molecular beams, one of them RPBE), the mean absolute error was 0.41 eV (46% of the mean size) in rev-vdW-DF2, 0.50 (55%) in r²SCAN+rVV10, 0.35 (39%) in optB88-vdW and 0.16 (18%) in RPBE. On average rev-vdW-DF2 put the 7 from the gas 0.56 eV (77%) too low, the 5 splittings on the surface 0.29 eV (31%) too low and the 3 recombinations 0.28 eV (22%) too high. In rev-vdW-DF2, 29 differences between them of over 0.2 eV (0.87 on average) were 58% off, and 86% had the right sign. So rev-vdW-DF2 missed our pass mark (0.2 eV and 25%, with differences under 50% off and 85% right in sign). RPBE met it. Trends between faces are barely tested. No measured case had a halogen, a precursor or a large ligand, or was on Mo or a silicide.", "A random 162 steps were searched again on PET-MAD alone, about three times as hard and from another seed. In rev-vdW-DF2 its top was over 0.1 eV lower (about 14% of a typical barrier) in 24, and that much higher in 11. Only 10 of the lower ones were converged saddles that lead to the products, and those were at most 0.5 eV lower.", "As a test of the program alone, VASP made r²SCAN+rVV10 single points on the same structures for 1099 steps of smaller fragments without spin. Its barriers differed from our DFT code's by a mean 0.004 eV (0.6% of their mean size), and by at most 0.03."], "outcome": "The top is a saddle that was converged on DFT's forces, with a negative curvature along its mode. DFT relaxations from its two sides gave the structures before and after it. Those could stop at 0.05 eV/Å, so either may be a shelf and no true minimum.", "top_above_the_reactants_eV": {"rev-vdW-DF2": 0.59, "r²SCAN+rVV10": 0.33, "optB88-vdW": 0.57, "RPBE": 0.63, "range": "0.30 eV, 57% of their mean size (0.26 eV without RPBE)"}, "top_above_the_free_molecule_eV": {"rev-vdW-DF2": 0.1, "r²SCAN+rVV10": -0.26, "optB88-vdW": 0.05, "RPBE": 0.78, "range": "1.04 eV, 350% of their mean size (0.36 eV without RPBE)", "signs": "differ"}, "reaction_energy_eV": {"rev-vdW-DF2": -1.47, "r²SCAN+rVV10": -1.84, "optB88-vdW": -1.35, "RPBE": -1.05, "range": "0.79 eV, 55% of their mean size (0.49 eV without RPBE)", "signs": "agree"}, "rates": {"about": "By transition-state theory, at kT/h over the highest in free energy of the top and the two sides, with no tunnelling, diffusion or count of equivalent paths. Where two fragments meet, a constant is per site, and is to be multiplied by both coverages. The adsorbate's atoms vibrate harmonically on a rigid slab, with imaginary modes and those under 50 cm⁻¹ raised to that, which understates the entropy of what is loosely bound.", "°C": [200, 300, 400], "forward": {"rev-vdW-DF2_zero_point_change_to_the_top_eV": -0.13, "rev-vdW-DF2_prefactor_over_the_top_at_300_°C_per_s": "1.4e+13", "log10_rate_constant_per_s": {"rev-vdW-DF2": [8.1, 9.1, 9.8], "r²SCAN+rVV10": [10.8, 11.3, 11.7], "optB88-vdW": [8.2, 9.2, 9.9], "RPBE": [7.6, 8.7, 9.4], "range": [3.2, 2.6, 2.3], "range_without_RPBE": [2.7, 2.2, 1.9]}}, "backward": {"rev-vdW-DF2_zero_point_change_to_the_top_eV": -0.02, "rev-vdW-DF2_prefactor_over_the_top_at_300_°C_per_s": "5.8e+14", "log10_rate_constant_per_s": {"rev-vdW-DF2": [-7.0, -3.1, -0.4], "r²SCAN+rVV10": [-8.3, -4.2, -1.3], "optB88-vdW": [-5.7, -2.0, 0.6], "RPBE": [-3.0, 0.2, 2.4], "range": [5.3, 4.4, 3.7], "range_without_RPBE": [2.6, 2.2, 1.9]}}, "from_the_gas": {"about": "Of an ideal gas that is trapped at every collision, and then either leaves or takes this step, on 15 sites a nm².", "collisions_per_site_and_s_at_10_Pa": [11000.0, 10000.0, 9500.0], "log10_chance_per_collision": {"rev-vdW-DF2": [-2.3, -2.0, -1.8], "r²SCAN+rVV10": [0.0, 0.0, 0.0], "optB88-vdW": [-1.7, -1.5, -1.4], "RPBE": [-9.4, -7.9, -6.8], "range": [9.4, 7.9, 6.8], "range_without_RPBE": [2.3, 2.0, 1.8]}}}, "in_rev-vdW-DF2": {"apart": {"CH3Cl*": "Cl to 1 Ni", "CH3*": "C to 3 Ni", "Cl*": "Cl to 3 Ni"}, "along_the_path": {"before": {"eV_against_the_top_on_the_structures_mesh": -0.57, "parting_C1–Cl5_Å": 1.82, "bonded": "Cl to 1 Ni"}, "top": {"eV_against_the_top_on_the_structures_mesh": 0.0, "parting_C1–Cl5_Å": 2.56, "bonded": "Cl to 3 Ni"}, "after": {"eV_against_the_top_on_the_structures_mesh": -2.06, "parting_C1–Cl5_Å": 4.29, "bonded": "C to 3 Ni; Cl to 3 Ni"}}, "at_the_top": {"bonds_to_the_slab_Å": {"Cl5–Ni(s)": [2.28, 2.29, 2.32]}, "own_bonds_Å": {"C1–H2": 1.09, "C1–H3": 1.09, "C1–H4": 1.09}, "bader_charge_e": -0.32, "bader_charges_e": {"C1": -0.07, "H2": 0.06, "H3": 0.06, "H4": 0.06, "Cl5": -0.42}, "work_function_eV": {"clean": 5.33, "with_it": 4.78}, "d_band_centre_of_the_bonded_atoms_when_clean_eV": -1.46, "moment_of_the_cell_μB": {"clean": 41.45, "with_it": 40.68}, "largest_move_of_a_slab_atom_Å": 0.07, "wavenumbers_cm-1": "156i 36 45 73 112 128 206 411 436 770 1359 1362 3017 3189 3197", "structure_Å": "C1 0.00 0.00 3.55; H2 0.47 0.49 4.40; H3 0.23 -1.04 3.35; H4 -0.89 0.44 3.12; Cl5 1.63 0.94 1.81; Ni(s) 0.39 1.70 0.05; Ni(s) 1.67 -0.51 0.05; Ni(s) 2.94 1.69 0.05"}}, "notes": ["In RPBE the reactant lies above the free molecule at this structure, so that method's rates here mean little.", "No barrier was sought between the gas and its adsorbed state."], "run_times": ["a search for a fragment's poses with the learned potential PET-MAD (69 atoms): 210 s on 16 vCPUs (Intel Xeon).", "a search for a step's saddles with the learned potential PET-MAD (69 atoms): 539 s on 16 vCPUs (AMD EPYC).", "rev-vdW-DF2 search for a saddle and its ends in our DFT code, with the learned potential PET-MAD choosing the steps, 2 runs (69 atoms): 1,475 to 1,696 s each on 16 vCPUs (AMD EPYC, Intel Xeon).", "rev-vdW-DF2 relaxation of a slab in our DFT code (64 atoms): 78 s on 16 vCPUs (AMD EPYC).", "rev-vdW-DF2 single point on a slab in our DFT code, with a search for lower electronic states, 3 runs (64 to 69 atoms): 145 to 241 s each on 16 vCPUs (AMD EPYC, Intel Xeon).", "r²SCAN+rVV10 single point on a slab in our DFT code, with a search for lower electronic states, 2 runs (64 to 69 atoms): 550 to 585 s each on 16 vCPUs (AMD EPYC, Intel Xeon).", "optB88-vdW single point on a slab in our DFT code, with a search for lower electronic states, 2 runs (64 to 69 atoms): 158 to 562 s each on 16 vCPUs (AMD EPYC, Intel Xeon).", "RPBE single point on a slab in our DFT code, with a search for lower electronic states, 2 runs (64 to 69 atoms): 216 to 316 s each on 16 vCPUs (Intel Xeon).", "searches for saddles and their ends with a learned potential, and not DFT (69 atoms): 25 s on one shared H100.", "rev-vdW-DF2 force constants of an adsorbate by finite differences in our DFT code (69 atoms): 1,075 s on 16 vCPUs (Intel Xeon)."]}